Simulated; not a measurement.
{"formula": "ZnV2O4", "space_group": "I4_1/a", "property": "core-level binding energy in X-ray photoemission", "of": {"line": "Zn 2p3/2"}, "method": {"name": "HSE06 without the valence electrons' spin–orbit coupling, with a core electron taken out of one atom in a supercell of 56 atoms, and the valence electrons relaxed (ΔSCF)", "program": "dft", "known_error": "In our tests without moments, this calculation in HSE06 put 15 measured lines of elements past Ti too low by 0.4 to 2.8 eV, so only differences between one element's crystals should be set against measurements."}, "notes": ["The spins were started in the crystal's antiferromagnetic order, but without its U.", "Counted from the valence band's top, an energy tells as much of that top as of the atom's charge, and a spectrum that is counted from the Fermi level would lie higher.", "The energies are the calculation's own, with no measured line to set their scale. In the supercell, the DFT code's search for a lower state of the electrons was off. Satellites, vibrations and surfaces are left out.", "The remaining notes are on the crystal's structure and ground state.", "In our tests on oxides, the gap in r²SCAN with a U missed measured ones by 0.5 eV on average, and was about as often too wide as too narrow.", "r²SCAN+U can choose the wrong magnetic order, or give one to a crystal that really has none.", "With a U, an order of the d orbitals can distort a crystal far more than it really does."], "values": {"binding_energy_from_the_valence_band_top_eV": 1017.68, "counted_from": "the valence band's top"}, "structure": {"origin_choice": 2, "cell": {"a": 5.976, "c": 8.332}, "sites": [["Zn", "4a", 0, 0.25, 0.125], ["V", "8d", 0, 0, 0.5], ["O", "16f", 0.0077, 0.0194, 0.7397]], "relaxed_in": "r²SCAN+U (U = 1 eV on V)", "starting_structure": "a measured one from the Crystallography Open Database"}, "ground_state": {"method": "r²SCAN+U", "program": "dft", "energy_above_hull_meV_per_atom": 0, "magnetic_order": "antiferromagnetic"}, "notes_on_the_results": {"notes": ["The same calculation in plain r²SCAN gives 1024.23 eV. Part of that difference is the core's own, and alike in all of the element's crystals.", "The hole leaves the supercell charged. The DFT code adds 0.42 eV for its periodic images, with the electrons' permittivity of 5.7 to 6.4 that it gives in PBEsol+U.", "The remaining notes are on the crystal's structure and ground state.", "The crystal's relaxation began in space group Fd-3m with 14 atoms in the primitive cell, and didn't keep that symmetry."]}, "run_times": {"this_property": ["HSE06 single point (28 atoms, 32 k-points, spin-polarised): 5.6 min on 16 vCPUs (AMD EPYC).", "PBEsol+U DFPT permittivity and Born charges with their ground state (28 atoms, 64 k-points, 64-point k-mesh for the field's response in a reduced basis, spin-polarised): 6.6 min on 16 vCPUs (AMD EPYC).", "pydefect, image-charge correction: 1 s on 4 vCPUs (Intel Xeon).", "HSE06 ΔSCF core-level binding energy from a ground state and a core-hole run (56 atoms, 16 k-points, spin-polarised): 2.1 h on 32 vCPUs (AMD EPYC).", "r²SCAN+U single point (28 atoms, 32 k-points, spin-polarised): 20 s on 4 vCPUs (AMD EPYC).", "r²SCAN single point (28 atoms, 32 k-points, spin-polarised): 43 s on 4 vCPUs (AMD EPYC).", "r²SCAN ΔSCF core-level binding energy from a ground state and a core-hole run (56 atoms, 16 k-points, spin-polarised): 3.9 min on 16 vCPUs (AMD EPYC).", "Together these used 72 vCPU-hours."]}}